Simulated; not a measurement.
{"formula": "Sc4Mg3Sn", "space_group": "R-3m", "property": "plasma frequency and Fermi velocity", "method": {"name": "r²SCAN", "program": "The DFT code and BoltzTraP2 26.3.1", "known_error": "In our tests on 28 metals, its plasma frequencies missed the measured ones by 13% in the median and were mostly too high, most of all in the magnets Fe and FeSn, at 1.7 and 2.6 times the measured."}, "notes": ["BoltzTraP2 interpolated the bands from 448 irreducible k-points. The sums over the Fermi surface are at 300 K, without spin–orbit coupling, averaged over magnetic domains. The plasma frequency is Drude's, unscreened. All electrons are taken to have one mean free path λ, which isn't calculated. Correlations that make electrons heavier are left out.", "These are the figures of the magnetic order that is given, and can change much with that order."], "caution": "The crystal's structure or ground state is in some doubt; see the notes after the results.", "values": {"plasma_frequency_eV": 2.65, "rms_fermi_velocity_1e5_m_per_s": 2.99, "resistivity_times_mean_free_path_1e-16_ohm_m2": 22.4, "lowest_plasma_frequency_eV": 2.63, "highest_plasma_frequency_eV": 2.67, "resistivity_times_mean_free_path_along_best_axis_1e-16_ohm_m2": 21.9, "resistivity_times_mean_free_path_along_worst_axis_1e-16_ohm_m2": 23.3}, "structure": {"cell": {"a": 5.037, "c": 24.711}, "sites": [["Sc", "6c", 0, 0, 0.1253], ["Sc", "6c", 0, 0, 0.3759], ["Mg", "3a", 0, 0, 0], ["Mg", "6c", 0, 0, 0.254], ["Sn", "3b", 0, 0, 0.5]], "relaxed_in": "r²SCAN", "starting_structure": "a calculated one from the Alexandria database"}, "ground_state": {"method": "r²SCAN", "program": "dft", "energy_above_hull_meV_per_atom": 31, "magnetic_order": "antiferromagnetic", "kind_of_order_is_decided_in_this_method": false}, "notes_on_the_results": {"notes": ["The plasma frequency is 2.67 eV in the ab plane and 2.63 along c, with a root mean square of 2.65. On their own k-mesh, these sums have 0.68 states per eV and atom at the Fermi level.", "The resistivity times λ is 21.9 × 10⁻¹⁶ Ω m² in the ab plane and 23.3 along c, with a harmonic mean of 22.4.", "The remaining notes are on the crystal's structure and ground state.", "The magnetic order is undecided, since the lowest states are too close to rank with confidence. Only some starts reach its moments, and DFT often gives such a metal moments that the real one lacks, so this one's may not be real.", "In its magnetic order, a distortion strains the crystal by up to 1.7%, which is averaged out in the structure that is given."]}, "run_times": {"this_property": ["r²SCAN single point with band energies, 5 runs (16 atoms, 250 k-points, spin-polarised): from 53 s (bands at 72 k-points) to 98 s (bands at 320 k-points) on 16 vCPUs (AMD EPYC), summing to 6.6 min.", "BoltzTraP2, band interpolation and Boltzmann transport, 3 runs (16 atoms, 20 bands): from 3 s (72 irreducible k-points) to 4 s (448 irreducible k-points) on 4 vCPUs (AMD EPYC), summing to 10 s.", "Together these used 1.8 vCPU-hours."]}}